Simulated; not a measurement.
{"formula": "Y8Bi3AsTe4", "space_group": "R-3m", "property": "orbital make-up of the electronic states", "method": {"name": "r²SCAN+rVV10, with Löwdin's projections of the states", "program": "our DFT code", "known_error": "In our tests on 61 crystals, our DFT code and VASP agreed within 0.05 eV on a centre and 1 point on a share nine times in ten, but another choice of orbitals often changes a share by 10 to 60% of itself, and typically moves a centre by 0.1 eV, or by 0.3 for an early metal's d and 0.7 for a metal's p."}, "notes": ["Our DFT code projects the states on free atoms' orbitals, made orthogonal by Löwdin's method, and our own script averages over energy, so counts and shares are approximate.", "A shell's centre is the mean energy of the middle 80% of its filled states, over all its element's atoms, and its marks are the means around their 10% and 90% points. Its count includes its share of the bonds, so a formally empty shell has one too.", "Energies are from the Fermi level, and states are counted down to −17 eV. A shell may have gaps between its marks, so its centre is a mean and needn't be a level. Weight in a distant band can pull a mark far out, and the centre too.", "Densities of states are of both spins, and are converged to about 5%, except beside narrow peaks and in dips. Those at the Fermi level are averaged over about 0.1 eV, so beside a steep edge they take in its tail.", "The rest of the states lies in shells that aren't named, such as most elements' outer s, or in no orbital, as between the atoms. Most metals' empty p shells aren't projected on, so their neighbours' counts and shares take in part of that weight.", "The d shell of Y is wide enough to take in part of the neighbours' states, so its weight in the filled states and at the Fermi level can be too high.", "These states are calculated without spin–orbit coupling, which would split Bi 6p and Te 5p."], "structure": {"cell": {"a": 8.723, "c": 21.299}, "sites": [["Y", "6c", 0, 0, 0.2492], ["Y", "18h", 0.1583, 0.8417, 0.5785], ["Bi", "9d", 0.5, 0, 0.5], ["As", "3b", 0, 0, 0.5], ["Te", "3a", 0, 0, 0], ["Te", "9e", 0.5, 0, 0]], "relaxed_in": "r²SCAN+rVV10", "starting_structure": "a calculated one from the Alexandria database"}, "values": {"filled_shells": {"Y 4d": {"electrons_per_atom": 2.1, "centre_eV": null, "lower_mark_eV": null, "upper_mark_eV": -0.4}, "Bi 6s": {"electrons_per_atom": 1.6, "centre_eV": -11.54, "lower_mark_eV": -11.8, "upper_mark_eV": -11.1}, "Bi 6p": {"electrons_per_atom": 3.9, "centre_eV": -2.94, "lower_mark_eV": -4.6, "upper_mark_eV": -2.0}, "As 4s": {"electrons_per_atom": 1.5, "centre_eV": -11.42, "lower_mark_eV": -11.6, "upper_mark_eV": -11.2}, "As 4p": {"electrons_per_atom": 4.0, "centre_eV": -3.39, "lower_mark_eV": -4.6, "upper_mark_eV": -2.5}, "Te 5s": {"electrons_per_atom": 1.6, "centre_eV": -12.72, "lower_mark_eV": -13.1, "upper_mark_eV": -12.0}, "Te 5p": {"electrons_per_atom": 4.6, "centre_eV": -4.41, "lower_mark_eV": -5.5, "upper_mark_eV": -3.0}}, "states_at_the_fermi_level_per_eV_per_atom": 0.43, "mean_states_per_eV_per_atom_in_ranges_from_the_fermi_level": {"−1.5 to 0 eV": 0.17, "−0.3 to 0 eV": 0.39, "0 to 0.3 eV": 0.4, "0 to 1.5 eV": 0.67}, "shares_at_the_fermi_level_percent": {"Y 4d": 83, "Te 5p": 5, "Bi 6p": 4, "As 4p": 1, "the rest": 6}, "states_at_the_fermi_level_per_eV_per_atom_of_its_element": {"Y 4d": 0.71, "Bi 6s": 0.004, "Bi 6p": 0.1, "As 4s": 0.007, "As 4p": 0.055, "Te 5s": 0.006, "Te 5p": 0.079}}, "ground_state": {"method": "r²SCAN+rVV10", "program": "our DFT code", "energy_above_hull_meV_per_atom": 23, "magnetic_order": "none"}, "notes_on_the_results": {"notes": ["Part of Y 4d lies far down, among the s bands, which pull its lower mark down to −8.9 eV, and can pull its centre too, which comes out at −3.23 eV, so neither is given as a value.", "Within 1.5 eV of the Fermi level the density of states, per eV and atom and averaged over about 0.1 eV, is highest (1.20) at the upper end of that range. Within 1.5 eV of the Fermi level it is lowest (0.030) at −1.25 eV."]}, "run_times": {"this_property": ["Our DFT code, r²SCAN+rVV10 single point with density of states (16 atoms, 5×5×5 k-mesh, 9×9×9 k-mesh for the density of states): 1.7 min on 16 vCPUs (Intel Xeon)."]}}